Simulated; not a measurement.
{"formula": "C8H22N8NiO10", "space_group": "P-1", "property": "electric field gradients and quadrupole couplings", "method": {"name": "r²SCAN+rVV10", "program": "our DFT code", "known_error": "In our tests on 74 crystals, none a known magnet or with a U, 83 quadrupole couplings lay typically 10% from the measured ones, but small ones can be far off, and in four salts with nearly degenerate d orbitals Fe's Mössbauer splittings were mostly 1.6 to 3 times too large."}, "notes": ["The gradients are for atoms at rest. Vzz is the tensor's principal value of largest size. A coupling is the size of eQVzz/h, for the isotope's tabulated quadrupole moment Q (Stone, IAEA, INDC(NDS)-0833, 2021). A site's number counts its element's sites in the structure's order.", "The gradient at Ni is less sure than the known error says. In our repeats of gradients over 0.3 × 10²¹ V/m² that passed our other checks, our DFT code's and VASP's sizes differed by over a quarter at 17 of 48 sites of Ni and 12 of 44 of Ir, against 4% of all others.", "The gradients are those of the magnetic state, whose order, uneven filling of the orbitals or slight distortion can give a site a gradient or an asymmetry that the structure's symmetry forbids. Where it makes a site's atoms differ, the largest is given. An NQR line leaves out the hyperfine field of that order, which would split it.", "Our tests had no ²H, and no ¹⁴N in a molecule. Where water or a CH₃, NH₃ or NH₄ group turns, a measured coupling is an average, and can be far smaller.", "The remaining notes are on the crystal's structure and ground state.", "Without a U, the gap in r²SCAN+rVV10 of a compound with moments on an open d shell can be several times too narrow.", "r²SCAN+rVV10 can choose the wrong magnetic order, or give one to a crystal that really has none."], "caution": "Some of these results are doubtful; see the notes after them.", "structure": {"cell": {"a": 6.792, "b": 7.148, "c": 9.449, "alpha": 103.9, "beta": 102.96, "gamma": 111.9}, "sites": [["Ni", "1a", 0, 0, 0], ["C", "2i", 0.1179, 0.2598, 0.5621], ["C", "2i", 0.197, 0.7368, 0.1198], ["C", "2i", 0.2493, 0.7877, 0.8586], ["C", "2i", 0.3057, 0.7209, 0.9971], ["O", "2i", 0.1068, 0.8624, 0.1438], ["O", "2i", 0.1268, 0.8843, 0.8468], ["O", "2i", 0.2117, 0.6254, 0.2029], ["O", "2i", 0.2931, 0.2859, 0.1054], ["O", "2i", 0.3343, 0.7454, 0.7573], ["N", "2i", 0.0807, 0.7379, 0.4622], ["N", "2i", 0.2143, 0.2752, 0.4521], ["N", "2i", 0.2283, 0.2502, 0.6933], ["N", "2i", 0.3997, 0.2274, 0.4649], ["H", "2i", 0.136, 0.7074, 0.3705], ["H", "2i", 0.1069, 0.2373, 0.3428], ["H", "2i", 0.1642, 0.7382, 0.5668], ["H", "2i", 0.143, 0.2066, 0.7648], ["H", "2i", 0.2845, 0.5561, 0.9527], ["H", "2i", 0.2777, 0.4169, 0.151], ["H", "2i", 0.3673, 0.2281, 0.6939], ["H", "2i", 0.3509, 0.0908, 0.3733], ["H", "2i", 0.4344, 0.2941, 0.1695], ["H", "2i", 0.4888, 0.8166, 0.0588], ["H", "2i", 0.526, 0.3491, 0.4537]], "relaxed_in": "r²SCAN+rVV10", "starting_structure": "a measured one from the Crystallography Open Database"}, "values": {"sites": {"Ni": {"Vzz_1e21_V_per_m2": 1.52, "asymmetry": 0.59, "isotope": "61Ni", "quadrupole_coupling_size_MHz": 5.94, "highest_NQR_line_MHz": 3.14}, "C1": {"Vzz_1e21_V_per_m2": 2.85, "asymmetry": 0.15}, "C2": {"Vzz_1e21_V_per_m2": 3.92, "asymmetry": 0.33}, "C3": {"Vzz_1e21_V_per_m2": 3.88, "asymmetry": 0.32}, "C4": {"Vzz_1e21_V_per_m2": 0.82, "asymmetry": 0.46}, "O1": {"Vzz_1e21_V_per_m2": -11.1, "asymmetry": 0.85, "isotope": "17O", "quadrupole_coupling_size_MHz": 6.88, "highest_NQR_line_MHz": 1.86}, "O2": {"Vzz_1e21_V_per_m2": -11.4, "asymmetry": 0.82, "isotope": "17O", "quadrupole_coupling_size_MHz": 7.03, "highest_NQR_line_MHz": 1.91}, "O3": {"Vzz_1e21_V_per_m2": -12.1, "asymmetry": 0.58, "isotope": "17O", "quadrupole_coupling_size_MHz": 7.48, "highest_NQR_line_MHz": 2.12}, "O4": {"Vzz_1e21_V_per_m2": -13.4, "asymmetry": 0.67, "isotope": "17O", "quadrupole_coupling_size_MHz": 8.29, "highest_NQR_line_MHz": 2.32}, "O5": {"Vzz_1e21_V_per_m2": -12.2, "asymmetry": 0.58, "isotope": "17O", "quadrupole_coupling_size_MHz": 7.56, "highest_NQR_line_MHz": 2.15}, "N1": {"Vzz_1e21_V_per_m2": -7.33, "asymmetry": 0.49, "Vzz_axis": "at 86° to the line to its nearest atom, an H", "isotope": "14N", "quadrupole_coupling_size_MHz": 3.62, "highest_NQR_line_MHz": 3.16}, "N2": {"Vzz_1e21_V_per_m2": -10.8, "asymmetry": 0.54, "Vzz_axis": "at 76° to the line to its nearest atom, an H", "isotope": "14N", "quadrupole_coupling_size_MHz": 5.34, "highest_NQR_line_MHz": 4.73}, "N3": {"Vzz_1e21_V_per_m2": -7.92, "asymmetry": 0.34, "Vzz_axis": "at 82° to the line to its nearest atom, an H", "isotope": "14N", "quadrupole_coupling_size_MHz": 3.92, "highest_NQR_line_MHz": 3.27}, "N4": {"Vzz_1e21_V_per_m2": -12.1, "asymmetry": 0.77, "Vzz_axis": "at 63° to the line to its nearest atom, an H", "isotope": "14N", "quadrupole_coupling_size_MHz": 5.98, "highest_NQR_line_MHz": 5.64}, "H1": {"Vzz_1e21_V_per_m2": 2.81, "asymmetry": 0.21, "isotope": "2H", "quadrupole_coupling_size_MHz": 0.194, "highest_NQR_line_MHz": 0.156}, "H2": {"Vzz_1e21_V_per_m2": 2.93, "asymmetry": 0.25, "isotope": "2H", "quadrupole_coupling_size_MHz": 0.202, "highest_NQR_line_MHz": 0.164}, "H3": {"Vzz_1e21_V_per_m2": 2.98, "asymmetry": 0.22, "isotope": "2H", "quadrupole_coupling_size_MHz": 0.206, "highest_NQR_line_MHz": 0.166}, "H4": {"Vzz_1e21_V_per_m2": 3.29, "asymmetry": 0.17, "isotope": "2H", "quadrupole_coupling_size_MHz": 0.227, "highest_NQR_line_MHz": 0.18}, "H5": {"Vzz_1e21_V_per_m2": 2.72, "asymmetry": 0.07, "isotope": "2H", "quadrupole_coupling_size_MHz": 0.188, "highest_NQR_line_MHz": 0.144}, "H6": {"Vzz_1e21_V_per_m2": 3.14, "asymmetry": 0.13, "isotope": "2H", "quadrupole_coupling_size_MHz": 0.217, "highest_NQR_line_MHz": 0.17}, "H7": {"Vzz_1e21_V_per_m2": 3.51, "asymmetry": 0.16, "isotope": "2H", "quadrupole_coupling_size_MHz": 0.243, "highest_NQR_line_MHz": 0.192}, "H8": {"Vzz_1e21_V_per_m2": 3.44, "asymmetry": 0.18, "isotope": "2H", "quadrupole_coupling_size_MHz": 0.238, "highest_NQR_line_MHz": 0.189}, "H9": {"Vzz_1e21_V_per_m2": 3.16, "asymmetry": 0.12, "isotope": "2H", "quadrupole_coupling_size_MHz": 0.218, "highest_NQR_line_MHz": 0.17}, "H10": {"Vzz_1e21_V_per_m2": 2.66, "asymmetry": 0.07, "isotope": "2H", "quadrupole_coupling_size_MHz": 0.184, "highest_NQR_line_MHz": 0.141}, "H11": {"Vzz_1e21_V_per_m2": 3.49, "asymmetry": 0.19, "isotope": "2H", "quadrupole_coupling_size_MHz": 0.241, "highest_NQR_line_MHz": 0.192}}}, "ground_state": {"method": "r²SCAN+rVV10", "program": "our DFT code", "energy_above_hull_meV_per_atom": 110, "magnetic_order": "ferromagnetic", "kind_of_order_is_decided_in_this_method": false}, "notes_on_the_results": {"notes": ["By Löwdin's projections, N2's p orbital along the axis of Vzz holds 1.67 electrons, and the two across it 1.16 each on average; N3's p orbital along the axis of Vzz holds 1.67 electrons, and the two across it 1.29 each on average; N4's p orbital along the axis of Vzz holds 1.78 electrons, and the two across it 1.17 each on average. These counts move charge from anions to cations, so they compare only between sites with like neighbours, and to about 0.03 electron. In our tests such counts followed large changes of a gradient, but not always those of about 10%.", "Where the asymmetry is near 1, Vzz's sign and axis say little.", "The remaining notes are on the crystal's structure and ground state.", "The magnetic order is undecided, since the lowest states are too close to rank with confidence."]}, "run_times": {"this_property": ["Our DFT code, r²SCAN+rVV10 single point with electric field gradients (49 atoms, 120 k-points, spin-polarised): 62 s on 16 vCPUs (AMD EPYC).", "Our DFT code, r²SCAN+rVV10 single point (49 atoms, 120 k-points, spin-polarised): 78 s on 16 vCPUs (AMD EPYC).", "Together these used 37 vCPU-minutes."]}}